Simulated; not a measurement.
{"pair": "Cl–Pb", "atomic_numbers": [17, 82], "series": ["Short-range repulsion between Cl and another atom", "Short-range repulsion between Pb and another atom"], "about": "The energy of two neutral atoms as they're pushed together, over that of the separate atoms in the same method. It sets how an ion scatters and slows in plasma etching, sputtering and implantation. Each value is that of the lowest electronic state found with the nuclei at rest. A real collision can be too fast to stay in that state, and can eject electrons, and in a solid the neighbours change the last few eV.", "method": "All-electron calculations in PySCF, spin-unrestricted, with scalar relativity (spin-free X2C), Gaussian nuclei, density fitting and no spin–orbit coupling. The basis is Dyall's uncontracted all-electron triple-zeta one, to which we added even-tempered diffuse functions, and d and f functions in its gaps. It has no counterpoise correction. Of the functionals, r²SCAN is the main one, and only ωB97M-V has a term for dispersion.", "search": "At each distance r²SCAN searched the spins and the numbers of filled σ, π, δ and φ orbitals, in the like double-zeta basis, with real orbitals and the symmetry C2v. It moved one electron at a time, tried the neighbouring distances' configurations and orbitals, and tried opposite spins on the two atoms. The other methods ranked up to twelve of its configurations within 2 eV of its lowest, in that basis. Its own lowest few and each of theirs were then run in the triple-zeta basis, where each method gives its lowest. They all start from r²SCAN's orbitals, so they can miss a state that it puts higher or lacks, as where Hartree–Fock would part the two spins further, or slide into another of the same symmetry. No solution's stability was tested, so one may be a saddle point, and too high. For each free atom, up to eight within 2 eV were run in every method. A d-block atom was also run from every high-spin filling of its s and d orbitals, and of their hybrids. Under about 100 eV, Hartree–Fock then made a like search of its own for the pair, and gives the lower of its two results. MP2 and CCSD(T) weren't run on that search's states.", "correlated_methods": "CCSD(T) is unrestricted MP2 in the triple-zeta basis, plus the difference between CCSD(T) and MP2 in the double-zeta one, without its highest empty orbitals. For the pair it's the lowest over the configurations that are lowest in r²SCAN, ωB97M-V or MP2. A run with an amplitude over 0.6 has broken down, and isn't counted, for the pair or for an atom. CCSD(T) also needs the same Hartree–Fock determinant in both bases. So under 100 eV it isn't given where a jump in the difference between their MP2 correlation energies suggests otherwise, as at about 0.2% of points. MP2 and CCSD(T) correlate the outer 27 of the 99 electrons, and are given only at distances where a gap still lies between those and the rest. In MP2 tests of four heavy pairs that freeze shallow shells, that raised the repulsion by up to 4% at 20 to 110 eV, and by up to 16% at a few eV.", "formulas": "ZBL, Kr–C and Molière aren't calculations of this pair. They're the general screened Coulomb formulas that simulators of sputtering and implantation use, with the last two on Firsov's screening length, as in SDTrimSP's manual (Mutzke et al., report IPP 2019-02).", "numerical_checks": "A sample of 89 pairs was searched again, about twice as widely. Atoms with open d shells are the hardest to search, and there is one such atom in 39 of those pairs, and two in 14. Of the sample's 1845 distances, the second search was over 0.05 eV lower at 5 (at worst by 0.08 eV, for Mg–La at 2.2 Å, or 4% of its energy of 2.11 eV), and the first at 4 (at worst by 0.12 eV, for Br–Zr at 2 Å, or 7.1% of its energy of -1.67 eV). At 24 test geometries of 12 pairs, a much finer grid, exact integrals on the same density, and dropping fewer nearly dependent functions each moved r²SCAN's repulsion by at most 0.004 eV, and at most 0.7%.", "lab_check": "This sort of pair hasn't been checked against measurements, which we have only for pairs of noble gases. Pairs of noble gases missed our check against 26 curves of 14 pairs, which were fitted to the scattering of fast beams between 1954 and 1974, and mostly come from one review (Leonas, Sov. Phys. Usp. 15, 266 (1973)). At the middles of those curves, from 0.4 to 78 eV, r²SCAN's closest approach is off by a mean 5.4% (the mark was 5%, the signed mean is +3.7% and the worst 13%), CCSD(T)'s by 5.4% and the ZBL formula's by 9.7%. In its changes between pairs, of a mean 0.61 Å, r²SCAN is off by 21% (the mark was a third), with the right sign in 219 of the 222 over 0.1 Å.", "doubts": ["All the methods lack spin–orbit coupling, which is strong in Pb. In rough tests of six pairs with W, Pt, Pb or Bi (smeared r²SCAN without spin, in the double-zeta basis), it raised the repulsion by 8 to 48% at 2 to 5 eV, and moved it by up to 5% near 35 eV, and by at most 0.6% over 200 eV. So the last few eV are probably too low, and the free atom's spin needn't be the real one's.", "Some of these results are doubtful; see the notes after them."], "free_atoms_in_r²SCAN": {"Cl": {"spin": 1, "highest_filled_level_eV": -8.44}, "Pb": {"spin": 2, "highest_filled_level_eV": -4.2}}, "energies_eV": [{"distance_Å": 0.3, "r²SCAN": 8135.6, "LDA": 8116.2, "PBE0": 8131.7, "ωB97M-V": 8135.7, "Hartree–Fock": 8146.8, "ZBL": 8678.9, "Kr–C": 8015.0, "Molière": 8524.3}, {"distance_Å": 0.35, "r²SCAN": 5497.1, "LDA": 5479.6, "PBE0": 5493.8, "ωB97M-V": 5497.6, "Hartree–Fock": 5509.4, "ZBL": 5824.3, "Kr–C": 5355.8, "Molière": 5960.8}, {"distance_Å": 0.4, "r²SCAN": 3826.3, "LDA": 3811.4, "PBE0": 3823.6, "ωB97M-V": 3826.7, "Hartree–Fock": 3837.0, "MP2": 3829.9, "CCSD(T)": 3830.7, "ZBL": 4044.9, "Kr–C": 3695.7, "Molière": 4298.1}, {"distance_Å": 0.45, "r²SCAN": 2725.9, "LDA": 2713.2, "PBE0": 2724.1, "ωB97M-V": 2726.6, "Hartree–Fock": 2734.9, "MP2": 2728.3, "CCSD(T)": 2729.3, "ZBL": 2887.2, "Kr–C": 2617.2, "Molière": 3167.5}, {"distance_Å": 0.5, "r²SCAN": 1991.2, "LDA": 1980.4, "PBE0": 1989.7, "ωB97M-V": 1991.9, "Hartree–Fock": 1999.4, "MP2": 1992.8, "CCSD(T)": 1994.2, "ZBL": 2107.4, "Kr–C": 1893.7, "Molière": 2372.1}, {"distance_Å": 0.6, "r²SCAN": 1137.7, "LDA": 1129.1, "PBE0": 1136.5, "ωB97M-V": 1138.2, "Hartree–Fock": 1144.1, "MP2": 1139.0, "CCSD(T)": 1140.0, "ZBL": 1183.0, "Kr–C": 1044.0, "Molière": 1376.2}, {"distance_Å": 0.7, "r²SCAN": 677.9, "LDA": 670.6, "PBE0": 676.8, "ωB97M-V": 677.9, "Hartree–Fock": 683.7, "MP2": 678.8, "CCSD(T)": 679.7, "ZBL": 699.9, "Kr–C": 606.8, "Molière": 823.9}, {"distance_Å": 0.8, "r²SCAN": 411.7, "LDA": 406.0, "PBE0": 410.8, "ωB97M-V": 411.7, "Hartree–Fock": 416.2, "MP2": 412.0, "CCSD(T)": 412.8, "ZBL": 430.5, "Kr–C": 366.6, "Molière": 504.0}, {"distance_Å": 0.9, "r²SCAN": 257.9, "LDA": 253.4, "PBE0": 257.3, "ωB97M-V": 258.0, "Hartree–Fock": 261.8, "MP2": 257.9, "CCSD(T)": 258.6, "ZBL": 273.0, "Kr–C": 227.9, "Molière": 313.4}, {"distance_Å": 1.0, "r²SCAN": 167.0, "LDA": 163.3, "PBE0": 166.6, "ωB97M-V": 167.1, "Hartree–Fock": 170.6, "MP2": 166.8, "CCSD(T)": 167.5, "ZBL": 177.5, "Kr–C": 144.7, "Molière": 197.3}, {"distance_Å": 1.1, "r²SCAN": 110.6, "LDA": 107.5, "PBE0": 110.3, "ωB97M-V": 110.7, "Hartree–Fock": 114.0, "MP2": 110.4, "CCSD(T)": 111.1, "ZBL": 118.0, "Kr–C": 93.4, "Molière": 125.5}, {"distance_Å": 1.2, "r²SCAN": 73.93, "LDA": 71.22, "PBE0": 73.71, "ωB97M-V": 74.07, "Hartree–Fock": 77.22, "MP2": 73.74, "CCSD(T)": 74.42, "ZBL": 79.95, "Kr–C": 61.02, "Molière": 80.47}, {"distance_Å": 1.3, "r²SCAN": 49.19, "LDA": 46.84, "PBE0": 49.03, "ωB97M-V": 49.34, "Hartree–Fock": 52.25, "MP2": 49.03, "CCSD(T)": 49.65, "ZBL": 55.14, "Kr–C": 40.25, "Molière": 51.96}, {"distance_Å": 1.4, "r²SCAN": 32.16, "LDA": 30.13, "PBE0": 32.04, "ωB97M-V": 32.29, "Hartree–Fock": 34.94, "MP2": 32.02, "CCSD(T)": 32.57, "ZBL": 38.64, "Kr–C": 26.75, "Molière": 33.76}, {"distance_Å": 1.5, "r²SCAN": 20.35, "LDA": 18.6, "PBE0": 20.27, "ωB97M-V": 20.47, "Hartree–Fock": 22.84, "MP2": 20.24, "CCSD(T)": 20.71, "ZBL": 27.48, "Kr–C": 17.89, "Molière": 22.04}, {"distance_Å": 1.6, "r²SCAN": 12.19, "LDA": 10.67, "PBE0": 12.13, "ωB97M-V": 12.27, "Hartree–Fock": 14.4, "MP2": 12.1, "CCSD(T)": 12.5, "ZBL": 19.81, "Kr–C": 12.03, "Molière": 14.46}, {"distance_Å": 1.8, "r²SCAN": 2.731, "LDA": 1.556, "PBE0": 2.724, "ωB97M-V": 2.778, "Hartree–Fock": 4.557, "MP2": 2.689, "CCSD(T)": 2.984, "ZBL": 10.66, "Kr–C": 5.506, "Molière": 6.289}, {"distance_Å": 2.0, "r²SCAN": -1.556, "LDA": -2.511, "PBE0": -1.527, "ωB97M-V": -1.52, "Hartree–Fock": 0.059, "MP2": -1.547, "CCSD(T)": -1.323, "ZBL": 5.968, "Kr–C": 2.554, "Molière": 2.77}, {"distance_Å": 2.2, "r²SCAN": -3.316, "LDA": -4.125, "PBE0": -3.259, "ωB97M-V": -3.271, "Hartree–Fock": -1.808, "MP2": -3.258, "CCSD(T)": -3.082, "ZBL": 3.446, "Kr–C": 1.197, "Molière": 1.233}], "closest_approach": {"about": "The turning point of a head-on collision with that energy in the centre-of-mass frame, by interpolating each method's energies.", "values": [{"energy_eV": 1, "distance_Å": {"r²SCAN": 1.862, "LDA": 1.82, "PBE0": 1.863, "ωB97M-V": 1.864, "Hartree–Fock": 1.941, "MP2": 1.861, "CCSD(T)": 1.872, "ZBL": 2.682, "Kr–C": 2.248, "Molière": 2.252}, "formulas'_errors_in_%_of_r²SCAN's_distance": {"ZBL": 44.0, "Kr–C": 20.7, "Molière": 20.9}, "of_the_methods_but_Hartree–Fock": {"spread_in_%_of_r²SCAN's_distance": 2.8, "against_ZBL": "all stop the atoms closer together"}}, {"energy_eV": 3, "distance_Å": {"r²SCAN": 1.791, "LDA": 1.755, "PBE0": 1.791, "ωB97M-V": 1.793, "Hartree–Fock": 1.852, "MP2": 1.79, "CCSD(T)": 1.799, "ZBL": 2.252, "Kr–C": 1.958, "Molière": 1.98}, "formulas'_errors_in_%_of_r²SCAN's_distance": {"ZBL": 25.7, "Kr–C": 9.3, "Molière": 10.6}, "of_the_methods_but_Hartree–Fock": {"spread_in_%_of_r²SCAN's_distance": 2.5, "against_ZBL": "all stop the atoms closer together"}}, {"energy_eV": 10, "distance_Å": {"r²SCAN": 1.634, "LDA": 1.61, "PBE0": 1.634, "ωB97M-V": 1.636, "Hartree–Fock": 1.671, "MP2": 1.633, "CCSD(T)": 1.639, "ZBL": 1.821, "Kr–C": 1.647, "Molière": 1.688}, "formulas'_errors_in_%_of_r²SCAN's_distance": {"ZBL": 11.4, "Kr–C": 0.8, "Molière": 3.3}, "of_the_methods_but_Hartree–Fock": {"spread_in_%_of_r²SCAN's_distance": 1.8, "against_ZBL": "all stop the atoms closer together"}}, {"energy_eV": 30, "distance_Å": {"r²SCAN": 1.416, "LDA": 1.401, "PBE0": 1.415, "ωB97M-V": 1.417, "Hartree–Fock": 1.437, "MP2": 1.415, "CCSD(T)": 1.419, "ZBL": 1.474, "Kr–C": 1.372, "Molière": 1.428}, "formulas'_errors_in_%_of_r²SCAN's_distance": {"ZBL": 4.1, "Kr–C": -3.1, "Molière": 0.8}, "of_the_methods_but_Hartree–Fock": {"spread_in_%_of_r²SCAN's_distance": 1.3, "against_ZBL": "all stop the atoms closer together"}}, {"energy_eV": 100, "distance_Å": {"r²SCAN": 1.125, "LDA": 1.117, "PBE0": 1.124, "ωB97M-V": 1.125, "Hartree–Fock": 1.133, "MP2": 1.124, "CCSD(T)": 1.126, "ZBL": 1.142, "Kr–C": 1.084, "Molière": 1.151}, "formulas'_errors_in_%_of_r²SCAN's_distance": {"ZBL": 1.5, "Kr–C": -3.6, "Molière": 2.3}, "of_the_methods_but_Hartree–Fock": {"spread_in_%_of_r²SCAN's_distance": 0.8, "against_ZBL": "all stop the atoms closer together"}}, {"energy_eV": 300, "distance_Å": {"r²SCAN": 0.867, "LDA": 0.863, "PBE0": 0.866, "ωB97M-V": 0.867, "Hartree–Fock": 0.87, "MP2": 0.867, "CCSD(T)": 0.867, "ZBL": 0.879, "Kr–C": 0.842, "Molière": 0.909}, "formulas'_errors_in_%_of_r²SCAN's_distance": {"ZBL": 1.4, "Kr–C": -2.9, "Molière": 4.9}, "of_the_methods_but_Hartree–Fock": {"spread_in_%_of_r²SCAN's_distance": 0.5, "against_ZBL": "all stop the atoms closer together"}}, {"energy_eV": 1000, "distance_Å": {"r²SCAN": 0.624, "LDA": 0.623, "PBE0": 0.624, "ωB97M-V": 0.624, "Hartree–Fock": 0.626, "MP2": 0.625, "CCSD(T)": 0.625, "ZBL": 0.631, "Kr–C": 0.608, "Molière": 0.662}, "formulas'_errors_in_%_of_r²SCAN's_distance": {"ZBL": 1.1, "Kr–C": -2.7, "Molière": 6.0}, "of_the_methods_but_Hartree–Fock": {"spread_in_%_of_r²SCAN's_distance": 0.3, "against_ZBL": "all stop the atoms closer together"}}, {"energy_eV": 3000, "distance_Å": {"r²SCAN": 0.4355, "LDA": 0.4348, "PBE0": 0.4354, "ωB97M-V": 0.4355, "Hartree–Fock": 0.436, "MP2": 0.4356, "CCSD(T)": 0.4356, "ZBL": 0.4441, "Kr–C": 0.4298, "Molière": 0.4592}, "formulas'_errors_in_%_of_r²SCAN's_distance": {"ZBL": 2.0, "Kr–C": -1.3, "Molière": 5.4}, "of_the_methods_but_Hartree–Fock": {"spread_in_%_of_r²SCAN's_distance": 0.2, "against_ZBL": "all stop the atoms closer together"}}]}, "momentum_transfer_cross_section": {"about": "The classical scattering integral of 1 − cos θ over the impact area, at that energy in the centre-of-mass frame, by our own quadrature. A calculated curve counts only where it's positive, so the pair's attraction is left out. The nuclear stopping is the energy that the moving atom loses to one at rest, integrated over the impact area, and so is that area times half its loss in a head-on collision. It's for the elements' mean masses, and leaves out electronic stopping.", "values": [{"energy_eV": 100, "area_Å²": {"r²SCAN": 4.68, "LDA": 4.61, "PBE0": 4.67, "ωB97M-V": 4.68, "Hartree–Fock": 4.76, "MP2": 4.67, "CCSD(T)": 4.69, "ZBL": 4.78, "Kr–C": 4.27, "Molière": 4.74}, "formulas'_errors_in_%_of_r²SCAN's_area": {"ZBL": 2.1, "Kr–C": -8.7, "Molière": 1.4}, "nuclear_stopping": {"Cl on Pb": {"energy_in_the_laboratory_eV": 117, "eV_Å²": {"r²SCAN": 137.0, "ZBL": 140.0}}, "Pb on Cl": {"energy_in_the_laboratory_eV": 684, "eV_Å²": {"r²SCAN": 799.0, "ZBL": 816.0}}}}, {"energy_eV": 300, "area_Å²": {"r²SCAN": 2.85, "LDA": 2.82, "PBE0": 2.85, "ωB97M-V": 2.85, "Hartree–Fock": 2.87, "MP2": 2.85, "CCSD(T)": 2.85, "ZBL": 2.9, "Kr–C": 2.65, "Molière": 3.06}, "formulas'_errors_in_%_of_r²SCAN's_area": {"ZBL": 1.8, "Kr–C": -6.9, "Molière": 7.3}, "nuclear_stopping": {"Cl on Pb": {"energy_in_the_laboratory_eV": 351, "eV_Å²": {"r²SCAN": 250.0, "ZBL": 254.0}}, "Pb on Cl": {"energy_in_the_laboratory_eV": 2053, "eV_Å²": {"r²SCAN": 1460.0, "ZBL": 1490.0}}}}, {"energy_eV": 1000, "area_Å²": {"r²SCAN": 1.53, "LDA": 1.52, "PBE0": 1.53, "ωB97M-V": 1.53, "Hartree–Fock": 1.53, "MP2": 1.53, "CCSD(T)": 1.53, "ZBL": 1.55, "Kr–C": 1.44, "Molière": 1.7}, "formulas'_errors_in_%_of_r²SCAN's_area": {"ZBL": 1.7, "Kr–C": -5.9, "Molière": 11.5}, "nuclear_stopping": {"Cl on Pb": {"energy_in_the_laboratory_eV": 1171, "eV_Å²": {"r²SCAN": 446.0, "ZBL": 454.0}}, "Pb on Cl": {"energy_in_the_laboratory_eV": 6845, "eV_Å²": {"r²SCAN": 2610.0, "ZBL": 2650.0}}}}, {"energy_eV": 3000, "area_Å²": {"r²SCAN": 0.778, "LDA": 0.775, "PBE0": 0.778, "ωB97M-V": 0.778, "Hartree–Fock": 0.78, "MP2": 0.779, "CCSD(T)": 0.779, "ZBL": 0.803, "Kr–C": 0.749, "Molière": 0.877}, "formulas'_errors_in_%_of_r²SCAN's_area": {"ZBL": 3.2, "Kr–C": -3.7, "Molière": 12.7}, "nuclear_stopping": {"Cl on Pb": {"energy_in_the_laboratory_eV": 3513, "eV_Å²": {"r²SCAN": 682.0, "ZBL": 704.0}}, "Pb on Cl": {"energy_in_the_laboratory_eV": 20535, "eV_Å²": {"r²SCAN": 3990.0, "ZBL": 4110.0}}}}]}, "electronic_states": {"about": "In r²SCAN. The screening is the energy as a share of the bare nuclei's repulsion. The spin is the excess of electrons with one spin over those with the other, or 2S. Where S² is well over S(S + 1), the determinant mixes several spin states, and its spin needn't be the true ground state's. Other methods' spins are given where their lowest configuration's differs. A dipole is positive if the second atom's end is. The next configuration's energy is over the lowest's, and is given only where one that was run lies within 1 eV. It has to differ in its numbers of σ, π, δ or φ electrons, or of doubly filled orbitals.", "values": [{"distance_Å": 0.3, "screening": 0.122, "electrons": "35 σ, 40 π, 20 δ, 4 φ", "spin": 1, "S²": 0.75, "highest_filled_level_eV": -2.78, "dipole_D": 0.54, "next_configuration_eV": 0.23, "starts_tried": 15}, {"distance_Å": 0.35, "screening": 0.0958, "electrons": "35 σ, 40 π, 20 δ, 4 φ", "spin": 1, "S²": 0.75, "highest_filled_level_eV": -2.74, "dipole_D": 1.3, "next_configuration_eV": 0.75, "starts_tried": 17}, {"distance_Å": 0.4, "screening": 0.0762, "electrons": "36 σ, 40 π, 19 δ, 4 φ", "spin": 1, "S²": 0.76, "highest_filled_level_eV": -3.32, "dipole_D": 4.29, "next_configuration_eV": 0.61, "starts_tried": 16}, {"distance_Å": 0.45, "screening": 0.0611, "electrons": "36 σ, 40 π, 19 δ, 4 φ", "spin": 1, "S²": 0.76, "highest_filled_level_eV": -2.4, "dipole_D": 2.66, "spin_in_other_methods": {"Hartree–Fock": 5}, "next_configuration_eV": 0.4, "starts_tried": 19}, {"distance_Å": 0.5, "screening": 0.0496, "electrons": "36 σ, 41 π, 18 δ, 4 φ", "spin": 3, "S²": 3.76, "highest_filled_level_eV": -2.25, "dipole_D": -0.58, "next_configuration_eV": 0.63, "starts_tried": 22}, {"distance_Å": 0.6, "screening": 0.034, "electrons": "37 σ, 42 π, 16 δ, 4 φ", "spin": 3, "S²": 3.75, "highest_filled_level_eV": -3.51, "dipole_D": -3.35, "next_configuration_eV": 0.22, "starts_tried": 22}, {"distance_Å": 0.7, "screening": 0.0236, "electrons": "38 σ, 41 π, 16 δ, 4 φ", "spin": 1, "S²": 0.76, "highest_filled_level_eV": -2.66, "dipole_D": -0.78, "starts_tried": 14}, {"distance_Å": 0.8, "screening": 0.0164, "electrons": "38 σ, 41 π, 16 δ, 4 φ", "spin": 1, "S²": 0.76, "highest_filled_level_eV": -2.58, "dipole_D": 0.23, "starts_tried": 12}, {"distance_Å": 0.9, "screening": 0.0116, "electrons": "38 σ, 41 π, 16 δ, 4 φ", "spin": 1, "S²": 0.76, "highest_filled_level_eV": -2.61, "dipole_D": 0.09, "starts_tried": 12}, {"distance_Å": 1.0, "screening": 0.00832, "electrons": "38 σ, 41 π, 16 δ, 4 φ", "spin": 1, "S²": 0.76, "highest_filled_level_eV": -2.68, "dipole_D": -0.44, "starts_tried": 12}, {"distance_Å": 1.1, "screening": 0.00606, "electrons": "38 σ, 41 π, 16 δ, 4 φ", "spin": 1, "S²": 0.76, "highest_filled_level_eV": -2.78, "dipole_D": -1.07, "starts_tried": 10}, {"distance_Å": 1.2, "screening": 0.00442, "electrons": "38 σ, 41 π, 16 δ, 4 φ", "spin": 1, "S²": 0.76, "highest_filled_level_eV": -2.86, "dipole_D": -1.63, "starts_tried": 10}, {"distance_Å": 1.3, "screening": 0.00319, "electrons": "38 σ, 41 π, 16 δ, 4 φ", "spin": 1, "S²": 0.76, "highest_filled_level_eV": -2.92, "dipole_D": -2.03, "starts_tried": 9}, {"distance_Å": 1.4, "screening": 0.00224, "electrons": "38 σ, 41 π, 16 δ, 4 φ", "spin": 1, "S²": 0.76, "highest_filled_level_eV": -2.97, "dipole_D": -2.2, "starts_tried": 9}, {"distance_Å": 1.5, "screening": 0.00152, "electrons": "38 σ, 41 π, 16 δ, 4 φ", "spin": 1, "S²": 0.76, "highest_filled_level_eV": -3.02, "dipole_D": -2.12, "starts_tried": 9}, {"distance_Å": 1.6, "screening": 0.000971, "electrons": "38 σ, 41 π, 16 δ, 4 φ", "spin": 1, "S²": 0.76, "highest_filled_level_eV": -3.09, "dipole_D": -1.85, "starts_tried": 8}, {"distance_Å": 1.8, "screening": 0.000245, "electrons": "38 σ, 41 π, 16 δ, 4 φ", "spin": 1, "S²": 0.75, "highest_filled_level_eV": -3.28, "dipole_D": -0.89, "starts_tried": 6}, {"distance_Å": 2.0, "screening": -0.000155, "electrons": "38 σ, 41 π, 16 δ, 4 φ", "spin": 1, "S²": 0.75, "highest_filled_level_eV": -3.54, "dipole_D": 0.36, "starts_tried": 6}, {"distance_Å": 2.2, "screening": -0.000363, "electrons": "38 σ, 41 π, 16 δ, 4 φ", "spin": 1, "S²": 0.75, "highest_filled_level_eV": -3.84, "dipole_D": 1.69, "starts_tried": 6}]}, "convergence_with_the_basis": [{"distance_Å": 0.45, "r²SCAN_eV": {"double_zeta": 2753.8, "triple_zeta": 2725.9, "quadruple_zeta": 2722.6}, "triple_over_quadruple_in_%": 0.1}, {"distance_Å": 0.9, "r²SCAN_eV": {"double_zeta": 262.6, "triple_zeta": 257.9, "quadruple_zeta": 257.2}, "triple_over_quadruple_in_%": 0.3}, {"distance_Å": 1.4, "r²SCAN_eV": {"double_zeta": 32.95, "triple_zeta": 32.16, "quadruple_zeta": 32.05}, "triple_over_quadruple_in_%": 0.3}, {"distance_Å": 1.8, "r²SCAN_eV": {"double_zeta": 2.86, "triple_zeta": 2.731, "quadruple_zeta": 2.692}, "triple_over_quadruple_in_%": 1.5}], "against_VASP": {"about": "How close VASP's PAW files can come. These are other runs than those above: r²SCAN without spin and with Fermi smearing of 0.3 eV, for the pair and its atoms, so that both codes treat spin and occupations alike. The values are free energies. VASP had its PBE-made files, a cubic box of 11 Å and the stated cutoff. Its error is against PySCF with all electrons, and includes those of its frozen cores, its overlapping spheres, its cutoff and its box, and that of PySCF's basis. The box's reached 3.5% in tests with Cs, at 3 eV. VASP's error is given as a percentage only where the all-electron repulsion is over 3 eV. A null is a run that didn't converge or finish, as VASP's may not where its spheres overlap far.", "values": [{"distance_Å": 1.0, "all_electrons_eV": 166.9, "VASP_eV": {"Cl and Pb at 400 eV": 146.4, "Cl and Pb_d at 400 eV": 173.6, "Cl_h and Pb_sv_GW at 900 eV": 151.6}, "error_in_%": {"Cl and Pb at 400 eV": -12.3, "Cl and Pb_d at 400 eV": 4.1, "Cl_h and Pb_sv_GW at 900 eV": -9.2}}, {"distance_Å": 1.1, "all_electrons_eV": 110.5, "VASP_eV": {"Cl and Pb at 400 eV": 111.8, "Cl and Pb_d at 400 eV": 120.5, "Cl_h and Pb_sv_GW at 900 eV": 105.7}, "error_in_%": {"Cl and Pb at 400 eV": 1.2, "Cl and Pb_d at 400 eV": 9.0, "Cl_h and Pb_sv_GW at 900 eV": -4.4}}, {"distance_Å": 1.2, "all_electrons_eV": 73.86, "VASP_eV": {"Cl and Pb at 400 eV": 83.28, "Cl and Pb_d at 400 eV": 81.38, "Cl_h and Pb_sv_GW at 900 eV": 72.78}, "error_in_%": {"Cl and Pb at 400 eV": 12.8, "Cl and Pb_d at 400 eV": 10.2, "Cl_h and Pb_sv_GW at 900 eV": -1.5}}, {"distance_Å": 1.3, "all_electrons_eV": 49.13, "VASP_eV": {"Cl and Pb at 400 eV": 59.59, "Cl and Pb_d at 400 eV": 52.81, "Cl_h and Pb_sv_GW at 900 eV": 49.06}, "error_in_%": {"Cl and Pb at 400 eV": 21.3, "Cl and Pb_d at 400 eV": 7.5, "Cl_h and Pb_sv_GW at 900 eV": -0.1}}, {"distance_Å": 1.4, "all_electrons_eV": 32.1, "VASP_eV": {"Cl and Pb at 400 eV": 40.54, "Cl and Pb_d at 400 eV": 33.14, "Cl_h and Pb_sv_GW at 900 eV": 32.14}, "error_in_%": {"Cl and Pb at 400 eV": 26.3, "Cl and Pb_d at 400 eV": 3.3, "Cl_h and Pb_sv_GW at 900 eV": 0.1}}, {"distance_Å": 1.5, "all_electrons_eV": 20.3, "VASP_eV": {"Cl and Pb at 400 eV": 26.13, "Cl and Pb_d at 400 eV": 20.22, "Cl_h and Pb_sv_GW at 900 eV": 20.29}, "error_in_%": {"Cl and Pb at 400 eV": 28.7, "Cl and Pb_d at 400 eV": -0.4, "Cl_h and Pb_sv_GW at 900 eV": 0.0}}, {"distance_Å": 1.6, "all_electrons_eV": 12.13, "VASP_eV": {"Cl and Pb at 400 eV": 15.79, "Cl and Pb_d at 400 eV": 11.81, "Cl_h and Pb_sv_GW at 900 eV": 12.1}, "error_in_%": {"Cl and Pb at 400 eV": 30.2, "Cl and Pb_d at 400 eV": -2.7, "Cl_h and Pb_sv_GW at 900 eV": -0.3}}, {"distance_Å": 1.8, "all_electrons_eV": 2.686, "VASP_eV": {"Cl and Pb at 400 eV": 3.905, "Cl and Pb_d at 400 eV": 2.536, "Cl_h and Pb_sv_GW at 900 eV": 2.656}}, {"distance_Å": 2.0, "all_electrons_eV": -1.589, "VASP_eV": {"Cl and Pb at 400 eV": -1.22, "Cl and Pb_d at 400 eV": -1.632, "Cl_h and Pb_sv_GW at 900 eV": -1.61}}, {"distance_Å": 2.2, "all_electrons_eV": -3.333, "VASP_eV": {"Cl and Pb at 400 eV": -3.253, "Cl and Pb_d at 400 eV": -3.353, "Cl_h and Pb_sv_GW at 900 eV": -3.355}}]}, "notes_on_the_results": {"doubts": ["At 0.5 Å a coupled-cluster amplitude is over 0.25, so one determinant describes the pair poorly, and MP2 and CCSD(T) are less sure there."]}, "run_times": ["a free atom's levels in PySCF, in r²SCAN and then Hartree–Fock, to choose its frozen core, 2 runs (1 atoms): 2 to 9 s each on 16 vCPUs (AMD EPYC).", "all-electron runs of a free atom in PySCF: a search of its configurations in r²SCAN, and then LDA, PBE0, ωB97M-V, Hartree–Fock, MP2 and CCSD(T), 2 runs (1 atoms): 6 to 93 s each on 16 vCPUs (AMD EPYC).", "all-electron runs of the pair at each distance in PySCF: a search of its configurations in r²SCAN, and then LDA, PBE0, ωB97M-V, Hartree–Fock, MP2 and CCSD(T) (2 atoms): 3,283 s on 32 vCPUs (Intel Xeon).", "a search of the pair's configurations, in all-electron Hartree–Fock in PySCF (2 atoms): 555 s on 16 vCPUs (AMD EPYC).", "all-electron r²SCAN single points without spin in PySCF, of the pair and its atoms (2 atoms): 68 s on 16 vCPUs (AMD EPYC)."]}